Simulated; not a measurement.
{"material": "amorphous Si₅₄Li₃₀Al₁₆ oxide", "nominal_atomic_percent": {"Al": 6.48, "Li": 12.15, "O": 59.51, "Si": 21.86}, "how_its_cells_were_made": "The learned potential PET-MAD-S 1.6 cooled 6 melts of about 100 atoms (starting temperature 3900 to 4400 K) at 110 to 120 K/ps, with its pressure corrected to DFT's, to 45% of their starting temperature, and then to 300 K in a few ps. VASP, in r²SCAN+rVV10 without spin, then relaxed each glass's atoms and volume at 0 K. Springs kept the hot anions from pairing. So fast a quench leaves more disorder than a real glass has, and the composition may really crystallise or unmix.", "cell": "Number 1 of 6. One cell's values scatter about the glass's.", "atoms_in_the_cell": {"Al": 6, "Li": 12, "O": 59, "Si": 22}, "structure": {"method": "A learned potential's quench, last relaxed in r²SCAN+rVV10 by our DFT code.", "cubic_cell_side_angstrom": 10.782, "positions_angstrom": {"Al": [[0.07, 7.3, 4.8], [4.15, 10.71, 1.48], [6.48, 6.27, 3.27], [10.03, 6.29, 0.86], [3.0, 0.86, 4.94], [1.3, 0.92, 10.52]], "Li": [[5.69, 1.02, 3.5], [8.79, 0.48, 0.27], [9.43, 4.93, 6.48], [1.44, 1.64, 7.48], [10.69, 8.62, 2.51], [0.87, 9.81, 6.22], [6.15, 5.12, 6.4], [2.26, 4.89, 3.78], [4.3, 4.86, 1.38], [3.23, 4.96, 6.99], [6.81, 0.98, 8.76], [1.28, 0.47, 2.59]], "O": [[5.91, 3.55, 10.07], [6.95, 8.1, 3.16], [2.34, 1.09, 9.08], [3.05, 3.96, 2.37], [4.91, 0.99, 8.15], [10.52, 10.44, 2.88], [0.12, 5.37, 10.47], [10.46, 5.74, 2.43], [6.09, 8.84, 8.03], [3.53, 9.68, 8.08], [8.03, 10.46, 7.31], [1.97, 5.55, 8.61], [0.38, 8.26, 8.97], [4.02, 7.28, 8.78], [1.93, 1.71, 1.16], [8.08, 10.24, 4.13], [2.24, 1.79, 3.71], [6.35, 6.07, 9.74], [0.08, 8.04, 6.4], [7.81, 4.26, 6.1], [1.26, 8.0, 3.73], [6.02, 2.48, 6.46], [10.62, 7.94, 0.77], [5.69, 10.17, 2.15], [2.22, 7.42, 10.61], [9.39, 3.54, 3.39], [5.88, 5.98, 1.65], [0.1, 3.54, 8.57], [1.24, 9.99, 10.76], [2.85, 9.88, 2.4], [10.37, 5.59, 4.95], [7.39, 8.32, 5.8], [3.83, 7.94, 3.84], [4.92, 4.79, 7.83], [8.68, 8.04, 8.04], [9.43, 8.02, 4.04], [3.93, 5.26, 10.3], [5.47, 6.07, 4.66], [10.69, 0.48, 6.84], [8.29, 9.77, 1.61], [4.19, 10.65, 10.52], [6.93, 2.69, 4.01], [7.29, 1.35, 10.5], [3.12, 1.9, 6.43], [10.26, 5.98, 7.93], [8.55, 1.37, 2.35], [6.47, 8.21, 0.5], [10.44, 1.51, 10.24], [8.53, 1.68, 5.7], [8.85, 1.88, 8.19], [4.31, 1.56, 2.16], [4.4, 7.85, 6.31], [4.77, 0.6, 5.22], [8.65, 3.56, 10.1], [8.33, 6.35, 0.66], [2.91, 5.83, 5.33], [7.3, 3.42, 1.52], [2.33, 10.02, 4.96], [8.01, 5.65, 3.62]], "Si": [[7.53, 8.92, 7.3], [9.16, 0.86, 6.94], [7.25, 2.91, 10.75], [8.05, 2.83, 2.82], [3.72, 0.22, 9.04], [6.8, 9.12, 1.77], [8.99, 10.69, 2.83], [7.37, 2.83, 5.61], [2.57, 8.96, 3.71], [2.98, 6.41, 9.62], [10.24, 7.62, 7.83], [9.72, 2.62, 9.33], [0.93, 8.46, 10.5], [4.73, 1.52, 6.59], [6.79, 6.6, 0.42], [4.09, 6.86, 5.04], [2.9, 2.39, 2.31], [4.52, 8.43, 7.78], [5.3, 4.88, 9.36], [0.42, 5.1, 8.96], [8.01, 8.63, 4.36], [9.53, 5.16, 3.59]]}}, "density": {"method": "The volume that VASP's r²SCAN+rVV10 gave after the learned potential's quench.", "known_error": "It was 4% from the measured density (root mean square) in 45 oxide glasses and dense films.", "g_per_cm3": 2.39}, "thermal_conductivity": {"method": "Calculated by the harmonic theory of Allen and Feldman, in r²SCAN+rVV10 without spin, by our plane-wave PAW DFT code. That relaxed the cell's atoms again at its volume, to 0.003 eV/Å, and found its force constants by perturbation theory, at 500 eV and Γ. They were interpolated to 4×4×4 wavevectors, with the long-ranged forces of the Born charges. A mode's diffusivity sums its couplings to the others by the heat flux, and we gave that sum's delta function a Gaussian's standard deviation of 1.5 meV, which is four spacings of the lower half of the modes. The modes have Bose–Einstein statistics, and the structure is frozen at every temperature. Anharmonicity, the long free paths of sound waves, any electrons' heat and a film's interfaces are left out.", "known_error": "It usually reads low, and it failed its check on films. For about 55 bulk oxide glasses at room temperature, it gave a median 0.8 of the measured value, and 0.65 to 1.1 for eight in ten. About a quarter of those were measured as diffusivities, which we multiplied by our own heat capacities. For 19 oxide and nitride films the median was 0.8 too, but that range was 0.5 to 1.6, and it predicted the changes between one laboratory's films no better than assuming none. In–Zn and In–Ga–Zn oxides read 0.45 to 0.75, and no oxide of Hf or Zr could be checked. Other temperatures are nearly unchecked, and the cold values can be much lower still, as Si₃N₄'s was at 100 K.", "at_300_k_w_per_m_k": 1.01, "along_x_y_and_z_at_300_k_w_per_m_k": [0.994, 0.949, 1.07], "by_temperature_w_per_m_k": {"100 K": 0.46, "150 K": 0.67, "200 K": 0.819, "250 K": 0.926, "300 K": 1.01, "400 K": 1.11, "500 K": 1.17, "600 K": 1.22}}, "dielectric_response": {"method": "Perturbation theory in r²SCAN+rVV10 by our DFT code, on a shifted 2×2×2 mesh, with the ions' part from the harmonic modes at Γ. One soft mode can dominate that part in a cell.", "known_error": "These weren't themselves checked against measurements. In 356 oxide cells both constants were a median 2% above those of a method in VASP, whose static constant erred by about 25% against measured oxides. That one was 1.6 to 1.8 times too high for five of nine films with much La or Zr, and only 0.4 to 0.6 of the four highest measured constants, those of Nb₂O₅, SrTa₂O₆, LaLuO₃ and a bismuth borate.", "electronic_dielectric_constant": 2.34, "static_dielectric_constant": 5.35, "mean_born_charges_e": {"Al": 2.66, "Li": 1.05, "O": -1.64, "Si": 3.1}}, "run_times": ["r²SCAN+rVV10 relaxation, perturbation theory with a field and Allen–Feldman sums in our DFT code (99 atoms): 408 s on 16 vCPUs (AMD EPYC)."]}